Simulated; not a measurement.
{"formula": "C14H14Mn2N2O16P2", "space_group": "P-1", "property": "electric field gradients and quadrupole couplings", "method": {"name": "r²SCAN+rVV10", "program": "dft", "known_error": "In our tests on 74 crystals, none a known magnet or with a U, 83 quadrupole couplings lay typically 10% from the measured ones, but small ones can be far off, and in four salts with nearly degenerate d orbitals Fe's Mössbauer splittings were mostly 1.6 to 3 times too large."}, "notes": ["The gradients are for atoms at rest. Vzz is the tensor's principal value of largest size. A coupling is the size of eQVzz/h, for the isotope's tabulated quadrupole moment Q (Stone, IAEA, INDC(NDS)-0833, 2021). A site's number counts its element's sites in the structure's order.", "The gradients are those of the magnetic state, whose order, uneven filling of the orbitals or slight distortion can give a site a gradient or an asymmetry that the structure's symmetry forbids. Where it makes a site's atoms differ, the largest is given. An NQR line leaves out the hyperfine field of that order, which would split it.", "Our tests had no ²H, and no ¹⁴N in a molecule. Where water or a CH₃, NH₃ or NH₄ group turns, a measured coupling is an average, and can be far smaller.", "The remaining notes are on the crystal's structure and ground state.", "Without a U, the gap in r²SCAN+rVV10 of a compound with moments on an open d shell can be several times too narrow.", "r²SCAN+rVV10 can choose the wrong magnetic order, or give one to a crystal that really has none."], "caution": "Some of these results are doubtful; see the notes after them.", "structure": {"cell": {"a": 5.988, "b": 6.634, "c": 12.915, "alpha": 92.47, "beta": 95.69, "gamma": 106.72}, "sites": [["N", "2i", 0.0303, 0.2708, 0.4119], ["H", "2i", 0.0036, 0.8144, 0.206], ["H", "2i", 0.1242, 0.8151, 0.7393], ["H", "2i", 0.1753, 0.3502, 0.5664], ["H", "2i", 0.1941, 0.3562, 0.3862], ["H", "2i", 0.1939, 0.8331, 0.3649], ["H", "2i", 0.3883, 0.0764, 0.9177], ["H", "2i", 0.5069, 0.0124, 0.6847], ["Mn", "2i", 0.2211, 0.4046, 0.0377], ["C", "2i", 0.0173, 0.268, 0.515], ["C", "2i", 0.1534, 0.8272, 0.6581], ["C", "2i", 0.1905, 0.8362, 0.4483], ["C", "2i", 0.3643, 0.936, 0.6252], ["C", "2i", 0.3651, 0.4387, 0.7997], ["C", "2i", 0.3876, 0.9423, 0.5186], ["C", "2i", 0.4151, 0.4797, 0.2584], ["P", "2i", 0.2522, 0.9187, 0.0898], ["O", "2i", 0.129, 0.9468, 0.1877], ["O", "2i", 0.1362, 0.703, 0.0316], ["O", "2i", 0.1752, 0.3451, 0.7472], ["O", "2i", 0.2204, 0.4214, 0.2022], ["O", "2i", 0.261, 0.0977, 0.0198], ["O", "2i", 0.4014, 0.4729, 0.8982], ["O", "2i", 0.4443, 0.479, 0.3557], ["O", "2i", 0.4911, 0.0673, 0.8618]], "relaxed_in": "r²SCAN+rVV10", "starting_structure": "a measured one from the Crystallography Open Database"}, "values": {"sites": {"N": {"Vzz_1e21_V_per_m2": -2.52, "asymmetry": 0.56, "isotope": "14N", "quadrupole_coupling_size_MHz": 1.24, "highest_NQR_line_MHz": 1.11}, "H1": {"Vzz_1e21_V_per_m2": 1.89, "asymmetry": 0.13, "isotope": "2H", "quadrupole_coupling_size_MHz": 0.131, "highest_NQR_line_MHz": 0.102}, "H2": {"Vzz_1e21_V_per_m2": 2.74, "asymmetry": 0.05, "isotope": "2H", "quadrupole_coupling_size_MHz": 0.189, "highest_NQR_line_MHz": 0.145}, "H3": {"Vzz_1e21_V_per_m2": 2.54, "asymmetry": 0.05, "isotope": "2H", "quadrupole_coupling_size_MHz": 0.175, "highest_NQR_line_MHz": 0.134}, "H4": {"Vzz_1e21_V_per_m2": 1.55, "asymmetry": 0.21, "isotope": "2H", "quadrupole_coupling_size_MHz": 0.107, "highest_NQR_line_MHz": 0.086}, "H5": {"Vzz_1e21_V_per_m2": 2.87, "asymmetry": 0.07, "isotope": "2H", "quadrupole_coupling_size_MHz": 0.198, "highest_NQR_line_MHz": 0.152}, "H6": {"Vzz_1e21_V_per_m2": 2.6, "asymmetry": 0.12, "isotope": "2H", "quadrupole_coupling_size_MHz": 0.18, "highest_NQR_line_MHz": 0.14}, "H7": {"Vzz_1e21_V_per_m2": 2.84, "asymmetry": 0.07, "isotope": "2H", "quadrupole_coupling_size_MHz": 0.196, "highest_NQR_line_MHz": 0.15}, "Mn": {"Vzz_1e21_V_per_m2": 2.39, "asymmetry": 0.61, "Vzz_axis": "at 63° to its shortest bond (to O)", "isotope": "55Mn", "quadrupole_coupling_size_MHz": 19.1, "highest_NQR_line_MHz": 5.38}, "C1": {"Vzz_1e21_V_per_m2": -3.56, "asymmetry": 0.84}, "C2": {"Vzz_1e21_V_per_m2": -3.62, "asymmetry": 0.89}, "C3": {"Vzz_1e21_V_per_m2": 3.16, "asymmetry": 0.21}, "C4": {"Vzz_1e21_V_per_m2": 3.32, "asymmetry": 0.24}, "C5": {"Vzz_1e21_V_per_m2": 3.77, "asymmetry": 0.43}, "C6": {"Vzz_1e21_V_per_m2": 3.55, "asymmetry": 0.35}, "C7": {"Vzz_1e21_V_per_m2": 3.59, "asymmetry": 0.22}, "P": {"Vzz_1e21_V_per_m2": -2.54, "asymmetry": 0.39}, "O1": {"Vzz_1e21_V_per_m2": 11.1, "asymmetry": 0.66, "isotope": "17O", "quadrupole_coupling_size_MHz": 6.86, "highest_NQR_line_MHz": 1.92}, "O2": {"Vzz_1e21_V_per_m2": 8.69, "asymmetry": 0.4, "isotope": "17O", "quadrupole_coupling_size_MHz": 5.38, "highest_NQR_line_MHz": 1.57}, "O3": {"Vzz_1e21_V_per_m2": -12.7, "asymmetry": 0.42, "isotope": "17O", "quadrupole_coupling_size_MHz": 7.87, "highest_NQR_line_MHz": 2.28}, "O4": {"Vzz_1e21_V_per_m2": -11.9, "asymmetry": 0.6, "isotope": "17O", "quadrupole_coupling_size_MHz": 7.37, "highest_NQR_line_MHz": 2.08}, "O5": {"Vzz_1e21_V_per_m2": 8.77, "asymmetry": 0.53, "isotope": "17O", "quadrupole_coupling_size_MHz": 5.43, "highest_NQR_line_MHz": 1.55}, "O6": {"Vzz_1e21_V_per_m2": -10.6, "asymmetry": 0.94, "isotope": "17O", "quadrupole_coupling_size_MHz": 6.57, "highest_NQR_line_MHz": 1.75}, "O7": {"Vzz_1e21_V_per_m2": -11.9, "asymmetry": 0.49, "isotope": "17O", "quadrupole_coupling_size_MHz": 7.36, "highest_NQR_line_MHz": 2.12}, "O8": {"Vzz_1e21_V_per_m2": 11.2, "asymmetry": 0.92, "isotope": "17O", "quadrupole_coupling_size_MHz": 6.95, "highest_NQR_line_MHz": 1.86}}}, "ground_state": {"method": "r²SCAN+rVV10", "program": "dft", "energy_above_hull_meV_per_atom": 143, "magnetic_order": "antiferromagnetic"}, "notes_on_the_results": {"notes": ["By Löwdin's projections, Mn's d orbitals hold 5.23 electrons, and dxy + dx²−y² − (dxz + dyz)/2 − dz² is +0.02, with z along the axis of Vzz. These counts move charge from anions to cations, so they compare only between sites with like neighbours, and to about 0.03 electron. A positive imbalance makes Vzz more positive, but uneven p orbitals, which aren't counted, often outweigh it.", "Where the asymmetry is near 1, Vzz's sign and axis say little."]}, "run_times": {"this_property": ["r²SCAN+rVV10 single point with electric field gradients (100 atoms, 48 k-points, spin-polarised): 2.4 min on 16 vCPUs (AMD EPYC).", "r²SCAN+rVV10 single point (100 atoms, 48 k-points, spin-polarised): 3.4 min on 16 vCPUs (AMD EPYC).", "Together these used 93 vCPU-minutes."]}}